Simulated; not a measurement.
{"fragment": "CHC", "formula": "C2H", "covered_by": "Si*, 14 in the cell, or 14.4 a nm²", "face": "CsCl-type RuSi(110)", "about": "Part of a network of reactions for the thermal atomic layer deposition of RuSi on itself. The slab was cut from the crystal at rev-vdW-DF2's lattice (a = 2.931 Å), and is 6.3 Å thick, with its lowest 50% of atoms held and Ru and Si outermost. In rev-vdW-DF2 it had the lowest surface energy of 8 endings of 5 low-index faces that aren't polar, each in its smallest cell, at chemical potentials midway between those of the film's equilibria with its two neighbouring solids. In rev-vdW-DF2's tests of this slab with Cl, CO and an adatom, a finer k-mesh than the energies' moved an energy of adsorption by up to 0.03 eV (1.5%), a wider cell (where the site was the same) by 0.02 eV (1.1%), and more held layers by 0.04 eV (2.2%), where the percentages are of those energies' mean size. The film is taken to be this form of the crystal, though it may grow in another, or be amorphous.", "method": "Plane-wave PAW DFT in our DFT code. rev-vdW-DF2 made the structures and vibrations, from starts that learned potentials proposed, and r²SCAN+rVV10, optB88-vdW and RPBE are single points on those structures. optB88-vdW is close kin to rev-vdW-DF2, so their agreement shows little. RPBE has no dispersion, so it binds large fragments too weakly, to the slab and to each other. A star marks what is adsorbed. Energies are electronic, with no zero-point energy unless they say so. PET-MAD ran with D3 dispersion. The slab is Ru32Si32, with its lowest 32 atoms held, in a cell of 0.97 nm² by 22.5 Å, with a dipole correction. Its k-mesh is 2×2 shifted for structures and 3×3 for energies, which are extrapolated from a Gaussian smearing of 0.2 eV. Each energy had a search for lower electronic states. rev-vdW-DF2's also tested for a magnet, and the other methods have spin only where it found one. In a bond or a structure the slab's atoms are marked (s) and the layer's (l), and z is from the slab's highest atom under the layer alone. Atoms count as bonded within 1.22 times the sum of their covalent radii plus 0.1 Å, and hollows of different stacking aren't told apart. Wavenumbers are with the slab held still, so by the reduced mass the stretch of a bond to one of its atoms is too low, by up to about half where that atom is much the lighter. The layer is held still too, so the stretch of a heavy atom's bond to one of its light atoms can be several times too low. The layer serves as the surface. Its atoms stay near their places in the lowest arrangement found in which all touch the slab, and none of the slab's moves by over about 1.8 Å. Each energy is taken against that layer alone. Whatever the equation names is added to the whole layer. Whether such a layer would form, or last at a process's temperature, isn't tested here.", "the_layer_alone_in_rev-vdW-DF2": {"copies_by_their_bonds": {"Si to 1 Ru and 1 Si": 10, "Si to 2 Ru and 1 Si": 4}, "contacts_of_bonding_length_between_copies": {"Si–Si": 22}}, "known_errors": ["Against 9 binding energies of H, O and small molecules on Ru, Rh and Ir, derived from measurements, the mean absolute error was 0.33 eV (29% of the mean size) in rev-vdW-DF2, 0.49 (43%) in r²SCAN+rVV10, 0.33 (29%) in optB88-vdW and 0.29 (25%) in RPBE. In rev-vdW-DF2, all of them were too strong. RPBE's error is mostly that of NH₃ and two alkanes, which it binds too weakly or not at all. In rev-vdW-DF2, 7 differences between them of over 0.2 eV (0.61 on average) were 25% off, and 100% had the right sign. So rev-vdW-DF2 missed our pass mark (0.2 eV and 25%, with differences under 50% off and 85% right in sign). Trends between faces are barely tested. No measured case had a halogen, a precursor or a large ligand, or was on Mo or a compound.", "That check is of clean faces. Among spectators only two values were checked, water's binding among O on Ru and CO's barrier to burning among O on Rh (with 0.44 of a layer, against the measured 0.5), and the mean absolute error was 0.18 eV (20% of the mean size) in rev-vdW-DF2, 0.33 (37%) in r²SCAN+rVV10, 0.18 (21%) in optB88-vdW and 0.27 (30%) in RPBE. These are too few for a pass.", "A lower arrangement may exist. A fragment that is no step's reactant has seldom had such a start.", "Of 161 random states and tops on covered faces, a search twice as long from another seed found one lower by over 0.1 eV for 29 (18%), by 1.12 eV at most, and only a higher one for 25. It found one for 1 of the 2 that had none.", "In 14 random cases with no spin in the narrower cells, VASP's r²SCAN+rVV10 gave the saddles' heights over their two ends within 0.008 eV of this program's on average (1.0% of their mean size), and 0.04 eV at worst."], "search": "The learned potential PET-MAD relaxed 40 starts, and then 16 changes to the lowest. Another learned potential relaxed the lowest again, with more starts. DFT relaxed 6 of the proposed structures.", "reaction": "2 CH4(g) → CHC* + 3.5 H2(g)", "its_energy_eV": {"covered": {"rev-vdW-DF2": 3.07, "r²SCAN+rVV10": 3.36, "optB88-vdW": 3.0, "RPBE": 3.88, "range": "0.88 eV, 26% of their mean size (0.36 eV without RPBE)", "signs": "agree"}, "clean": {"rev-vdW-DF2": 3.24, "r²SCAN+rVV10": 3.53, "optB88-vdW": 3.3, "RPBE": 3.97}}, "rise_from_the_clean_face_eV": {"rev-vdW-DF2": -0.17, "r²SCAN+rVV10": -0.16, "optB88-vdW": -0.3, "RPBE": -0.1, "range": "0.20 eV, 110% of their mean size (0.14 eV without RPBE)", "signs": "agree"}, "in_rev-vdW-DF2": {"bonded": "C to 3 Si; C to 2 Si", "bonded_on_the_clean_face": "C to 2 Ru and 1 Si; C to 2 Ru", "bonds_to_the_slab_Å": {"C1–Si(l)": [1.84, 1.88], "C1–Si(s)": [2.01], "C2–Si(l)": [1.88, 1.96]}, "own_bonds_Å": {"C1–C2": 1.51, "C2–H3": 1.1}, "bader_charge_e": -3.11, "bader_charges_e": {"C1": -1.91, "C2": -1.24, "H3": 0.04}, "work_function_eV": {"the_layer_alone": 4.31, "with_it": 4.13}, "wavenumbers_cm-1": "387 458 529 596 768 845 1022 1074 2951", "structure_Å": "C1 0.00 0.00 2.44; C2 -0.83 -1.14 2.99; H3 -0.98 -1.17 4.08; Si(s) 0.17 -0.15 0.44; Si(l) -1.27 1.31 2.02; Si(l) 1.82 0.25 2.49; Si(l) -0.35 -2.79 2.22; Si(l) -2.54 -0.89 2.06"}, "doubts": ["Some of these results are doubtful; see the notes after them."], "notes_on_the_results": {"doubts": ["In rev-vdW-DF2 1 of 6 starts of CHC* didn't stay as they were. The lowest of those moved an atom of the surface by 1.7 Å, 0.00 eV below the given state."]}, "run_times": ["a search for a fragment's layers with the learned potential PET-MAD (84 atoms): 1,604 s on 16 vCPUs (AMD EPYC).", "anneals by molecular dynamics, and relaxations with a learned potential, and not DFT (78 atoms): 102 s on one shared H100.", "relaxations with a learned potential, and not DFT, 2 runs (78 to 81 atoms): 2 to 21 s each on one shared H100.", "rev-vdW-DF2 relaxation of a slab in our DFT code, 11 runs (78 to 81 atoms): 53 to 307 s each on 16 vCPUs (AMD EPYC, Intel Xeon).", "rev-vdW-DF2 single point on a slab in our DFT code, with a search for lower electronic states, 3 runs (78 to 81 atoms): 16 to 235 s each on 16 vCPUs (AMD EPYC).", "a search for a fragment's poses with the learned potential PET-MAD (81 atoms): 231 s on 16 vCPUs (AMD EPYC).", "r²SCAN+rVV10 single point on a slab in our DFT code, with a search for lower electronic states, 2 runs (78 to 81 atoms): 111 to 140 s each on 16 vCPUs (AMD EPYC).", "optB88-vdW single point on a slab in our DFT code, with a search for lower electronic states, 2 runs (78 to 81 atoms): 36 to 50 s each on 16 vCPUs (AMD EPYC, Intel Xeon).", "RPBE single point on a slab in our DFT code, with a search for lower electronic states, 2 runs (78 to 81 atoms): 33 to 35 s each on 16 vCPUs (AMD EPYC, Intel Xeon).", "rev-vdW-DF2 force constants of an adsorbate by finite differences in our DFT code (81 atoms): 336 s on 16 vCPUs (Intel Xeon)."]}